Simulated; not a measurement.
{"material": "amorphous SiO₂/largely crystalline HfO₂ with an oxide layer of 50% In and 50% Nd", "family": "dipole layers between amorphous silica and largely crystalline hafnia", "design": {"dopant": "Nd", "codopant": "In", "share": 50}, "added_cations_1e14_per_cm2": {"In": 3.63, "Nd": 3.63}, "method": "Learned potentials made this structure. NEP89 quenched the two films, and PET-MAD relaxed them, and then, with every mass set to 25 u, melted the middle of the stack at 5000 K, held it at 3200 K for 4.5 ps, cooled it to 1400 K in 9 ps and then to 100 K, and relaxed it. r²SCAN in our DFT code at 500 eV (PAW, Γ point, dipole correction) then relaxed it for up to 12 steps, towards 0.12 eV/Å. Atoms tagged 0 stayed where the potentials put them, and those tagged 2 moved as one body. The undoped stacks' and crystalline oxides' values were calculated beforehand in our DFT code, with the same PAW files. A threshold shift is the vacuum step of a blank, which is the same stack with a layer of HfO₂, less this stack's. The learned potential is poor for open 4f shells, so it melted La in place of Nd, and only the DFT relaxation tells the two apart. There Nd is trivalent, with its 4f electrons held in the core, so their levels are left out of the gap.", "check_against_measurements": "This method missed its check: for six elements, differences between mean shifts were 0.32 V off, where 0.25 was allowed and predicting no change gives 0.44. That supports a large change's direction, and not its size. The other quantities are unchecked. No measured shift was compared for In. No measured shift was compared for Nd.", "limits": "There is no silicon channel, gate metal or fixed charge, and the layer was put at the interface by hand. The potentials have no explicit long-range electrostatics. PET-MAD's energies favour large dipoles more than r²SCAN's do, so it probably exaggerates differences between layers. The slab's free faces can set its gap. The melt's height is fixed by an assumed volume for each oxide, which the added thickness mostly repeats.", "note": "This is one small glass. Its step scatters from glass to glass by 0.6 to 1.2 V, depending on the layer, so only the mean of many is a prediction. A state's shares are as our DFT code divides it among the atoms, and another division would give other shares.", "caution": "Some of these results are doubtful; see the notes after them.", "zero_of_the_shifts": "The blank only adds HfO₂ to HfO₂, which should shift nothing, yet its vacuum step lies 0.26 ± 0.05 V from that of the stack with no layer, for an unknown cause. So the zero of these shifts is unsure by about that much, and those from the blank were mostly more negative than the measured ones.", "threshold_shift_of_all_cells_V": {"mean": -0.443, "standard_error": 0.072, "cells": 127, "mean_from_the_stack_with_no_layer": -0.181}, "r2SCAN": {"vacuum_step_hafnia_less_silica_eV": -1.377, "slab_gap_eV": 2.203, "highest_filled_state_shares": {"O": 0.95, "Si": 0.0, "Hf": 0.02, "Nd": 0.01, "In": 0.01}, "lowest_empty_state_shares": {"O": 0.51, "Si": 0.0, "Hf": 0.12, "Nd": 0.0, "In": 0.36}, "threshold_shift_V": -0.193, "largest_force_left_eV_per_angstrom": 0.104, "dopants": {"In": {"effective_coordination_number": 4.17, "oxygen_bond_angstrom": 2.105, "share_of_its_oxygens_on_Si": 0.36, "share_of_its_oxygens_on_Hf": 0.5}, "Nd": {"effective_coordination_number": 4.84, "oxygen_bond_angstrom": 2.376, "share_of_its_oxygens_on_Si": 0.35, "share_of_its_oxygens_on_Hf": 0.65}}, "Si_O_Si_bridges": 42, "oxygens_on_one_Si": 12, "O_O_bonds": 0}, "structure_from_the_learned_potentials": {"cell_angstrom": [10.5, 10.5, 29.0], "elements": "O Si Si O O Si Si O O Si O O O O O O Si Si O O O O O Si O O O O O Si O O Si Si Si O O O O O Si O Si O O Si O Si O O O O O O Si Si Si O Si O Si O O O O O Si Si Si O O O O O O O Hf O O Hf Hf O Hf O Hf O O Hf O O O Hf O O Hf O Hf O O Hf O O O O Hf O O O Hf Hf O O O Hf O Hf O Hf O O O Hf O Hf O Hf O O O Hf O O Hf O O Hf O Hf O O O Hf O O O Nd O O O O Nd O Nd In O In O In O Nd O In O O", "tags": "01110110100100100000110011110000010110001101001101000110001101001101100012212112121121211212222111121122221221122221211121122112121112212211212211111111111111111111", "positions_angstrom": [[3.617, 1.126, 7.253], [0.17, 0.505, 11.508], [7.885, 10.472, 11.62], [7.917, 0.63, 10.112], [2.63, 7.328, 5.427], [6.732, 0.928, 16.514], [2.84, 1.814, 11.425], [6.095, 4.151, 5.664], [9.719, 9.387, 16.868], [1.507, 3.139, 6.049], [9.418, 0.23, 5.88], [1.972, 8.229, 9.879], [2.141, 4.634, 5.81], [0.182, 6.115, 5.872], [6.18, 3.419, 10.119], [10.441, 2.784, 5.717], [6.279, 2.517, 5.854], [1.749, 6.162, 6.203], [7.219, 9.412, 6.732], [8.988, 1.961, 7.803], [3.869, 0.634, 11.886], [9.465, 6.768, 13.088], [2.459, 2.173, 5.153], [8.832, 9.543, 6.833], [3.911, 8.014, 16.214], [4.794, 8.598, 10.998], [8.8, 8.638, 14.607], [1.682, 6.993, 12.232], [9.32, 8.074, 6.437], [2.61, 7.685, 8.522], [4.846, 8.746, 6.193], [6.202, 2.205, 7.453], [6.778, 5.261, 6.654], [8.311, 7.938, 13.213], [9.443, 6.507, 6.808], [10.436, 1.06, 9.997], [6.354, 0.085, 12.107], [1.699, 2.822, 7.644], [9.465, 6.393, 8.44], [7.808, 2.2, 5.402], [0.96, 7.963, 11.112], [5.883, 6.164, 10.498], [3.26, 8.761, 5.97], [0.45, 4.805, 10.047], [5.09, 1.649, 5.137], [9.194, 1.832, 6.178], [2.817, 1.745, 9.796], [4.883, 9.841, 12.127], [9.324, 9.931, 8.332], [8.362, 5.156, 10.448], [3.969, 6.852, 8.836], [2.619, 8.9, 7.448], [6.53, 4.688, 8.154], [0.59, 9.447, 11.66], [6.796, 4.812, 10.834], [3.077, 2.262, 8.28], [6.088, 8.315, 7.1], [6.265, 6.781, 6.609], [9.732, 5.842, 9.901], [1.383, 1.381, 12.115], [3.602, 1.123, 5.622], [6.895, 4.512, 12.408], [8.343, 5.433, 6.309], [1.749, 6.509, 7.81], [8.309, 8.938, 11.897], [7.632, 0.594, 15.249], [5.746, 3.326, 8.531], [9.139, 0.863, 9.036], [5.175, 7.47, 9.841], [5.972, 8.356, 8.732], [3.092, 10.142, 5.12], [4.138, 3.494, 8.38], [7.66, 0.891, 17.877], [0.254, 7.897, 21.857], [0.303, 9.648, 23.812], [7.491, 6.221, 20.282], [1.669, 9.647, 22.337], [9.566, 9.929, 19.707], [8.127, 5.588, 17.538], [6.918, 2.64, 22.355], [8.386, 8.066, 19.882], [5.506, 0.895, 21.867], [4.596, 3.254, 17.159], [3.163, 4.474, 18.56], [9.509, 4.391, 23.447], [7.317, 8.275, 18.254], [8.361, 9.644, 23.877], [7.754, 4.56, 19.22], [9.734, 3.952, 18.779], [8.029, 4.39, 22.068], [1.199, 4.978, 17.305], [6.918, 6.141, 22.355], [3.104, 9.645, 23.871], [8.363, 6.144, 23.877], [1.668, 2.646, 22.334], [7.059, 9.705, 20.306], [3.09, 7.891, 19.786], [9.955, 6.442, 15.844], [5.881, 4.257, 18.645], [6.921, 9.642, 22.351], [1.808, 0.252, 17.827], [1.812, 9.548, 20.214], [5.548, 2.64, 23.828], [5.502, 4.39, 21.869], [1.667, 6.147, 22.337], [2.784, 7.897, 22.053], [6.163, 2.426, 16.42], [8.032, 7.892, 22.064], [9.508, 7.893, 23.447], [1.194, 4.397, 19.311], [4.149, 9.547, 19.105], [5.503, 7.886, 21.868], [8.362, 2.64, 23.88], [9.51, 0.894, 23.446], [5.548, 6.139, 23.828], [8.517, 7.649, 16.6], [0.252, 4.396, 21.855], [2.889, 0.716, 19.382], [5.487, 10.346, 16.703], [9.794, 7.498, 18.655], [0.305, 2.646, 23.812], [2.901, 6.224, 17.039], [4.307, 2.062, 18.949], [4.251, 4.394, 23.449], [5.547, 9.643, 23.818], [0.455, 9.208, 18.39], [1.942, 7.808, 18.14], [2.786, 0.894, 22.051], [7.432, 2.668, 20.235], [4.251, 7.893, 23.449], [1.868, 6.114, 20.242], [4.39, 6.954, 18.583], [8.07, 0.798, 19.752], [2.782, 4.399, 22.053], [0.304, 6.144, 23.813], [9.65, 4.544, 16.6], [0.257, 0.9, 21.855], [4.252, 0.893, 23.448], [1.25, 9.398, 14.743], [1.862, 2.626, 20.131], [8.034, 0.893, 22.06], [5.414, 8.469, 17.561], [3.105, 2.646, 23.864], [3.105, 6.147, 23.868], [3.347, 2.151, 15.995], [9.8, 0.491, 15.148], [0.162, 2.777, 15.9], [3.007, 3.336, 12.001], [10.12, 7.243, 10.623], [8.434, 4.156, 15.15], [1.943, 3.694, 14.924], [9.239, 0.732, 12.348], [3.249, 10.243, 15.442], [1.522, 4.832, 11.734], [4.493, 9.226, 13.567], [0.669, 7.421, 14.347], [6.88, 7.253, 13.258], [8.747, 4.769, 13.285], [2.217, 6.208, 15.083], [5.052, 6.89, 14.361], [0.314, 4.248, 13.266], [4.424, 3.875, 20.086], [4.204, 4.941, 16.107], [6.527, 7.565, 16.038]]}, "structure_after_r2SCAN": {"cell_angstrom": [10.5, 10.5, 29.0], "elements": "O Si Si O O Si Si O O Si O O O O O O Si Si O O O O O Si O O O O O Si O O Si Si Si O O O O O Si O Si O O Si O Si O O O O O O Si Si Si O Si O Si O O O O O Si Si Si O O O O O O O Hf O O Hf Hf O Hf O Hf O O Hf O O O Hf O O Hf O Hf O O Hf O O O O Hf O O O Hf Hf O O O Hf O Hf O Hf O O O Hf O Hf O Hf O O O Hf O O Hf O O Hf O Hf O O O Hf O O O Nd O O O O Nd O Nd In O In O In O Nd O In O O", "tags": "01110110100100100000110011110000010110001101001101000110001101001101100012212112121121211212222111121122221221122221211121122112121112212211212211111111111111111111", "positions_angstrom": [[3.617, 1.126, 7.253], [0.128, 0.478, 11.499], [7.83, 10.423, 11.59], [7.875, 0.612, 10.097], [2.63, 7.328, 5.427], [6.596, 0.78, 16.317], [2.804, 1.79, 11.426], [6.095, 4.151, 5.664], [9.571, 9.276, 16.722], [1.507, 3.139, 6.049], [9.418, 0.23, 5.88], [1.963, 8.237, 9.866], [2.141, 4.634, 5.81], [0.182, 6.115, 5.872], [6.178, 3.385, 10.102], [10.441, 2.784, 5.717], [6.279, 2.517, 5.854], [1.749, 6.162, 6.203], [7.219, 9.412, 6.732], [8.988, 1.961, 7.803], [3.824, 0.601, 11.871], [9.341, 6.674, 12.963], [2.459, 2.173, 5.153], [8.832, 9.543, 6.833], [3.755, 7.926, 16.086], [4.754, 8.58, 10.972], [8.644, 8.506, 14.492], [1.643, 6.968, 12.189], [9.32, 8.074, 6.437], [2.61, 7.685, 8.522], [4.846, 8.746, 6.193], [6.202, 2.205, 7.453], [6.778, 5.261, 6.654], [8.173, 7.833, 13.082], [9.443, 6.507, 6.808], [10.391, 1.071, 10.006], [6.305, 0.032, 12.098], [1.699, 2.822, 7.644], [9.465, 6.393, 8.44], [7.808, 2.2, 5.402], [0.939, 7.954, 11.078], [5.838, 6.134, 10.47], [3.26, 8.761, 5.97], [0.394, 4.775, 10.036], [5.09, 1.649, 5.137], [9.194, 1.832, 6.178], [2.8, 1.747, 9.794], [4.829, 9.807, 12.105], [9.324, 9.931, 8.332], [8.316, 5.16, 10.448], [3.969, 6.852, 8.836], [2.619, 8.9, 7.448], [6.53, 4.688, 8.154], [0.555, 9.427, 11.63], [6.749, 4.791, 10.817], [3.077, 2.262, 8.28], [6.088, 8.315, 7.1], [6.265, 6.781, 6.609], [9.694, 5.831, 9.901], [1.344, 1.347, 12.108], [3.602, 1.123, 5.622], [6.797, 4.449, 12.374], [8.343, 5.433, 6.309], [1.749, 6.509, 7.81], [8.239, 8.877, 11.8], [7.489, 0.413, 15.067], [5.746, 3.326, 8.531], [9.106, 0.859, 9.036], [5.17, 7.462, 9.829], [5.972, 8.356, 8.732], [3.092, 10.142, 5.12], [4.138, 3.494, 8.38], [7.507, 0.775, 17.694], [0.05, 7.769, 21.656], [0.098, 9.52, 23.611], [7.298, 6.097, 20.08], [1.464, 9.518, 22.136], [9.405, 9.802, 19.521], [7.99, 5.485, 17.379], [6.713, 2.512, 22.154], [8.227, 7.942, 19.704], [5.302, 0.766, 21.666], [4.466, 3.114, 16.9], [3.009, 4.356, 18.347], [9.305, 4.262, 23.246], [7.187, 8.175, 18.071], [8.157, 9.516, 23.676], [7.592, 4.44, 19.025], [9.581, 3.812, 18.593], [7.824, 4.261, 21.868], [1.065, 4.804, 17.06], [6.713, 6.012, 22.154], [2.9, 9.516, 23.67], [8.159, 6.016, 23.676], [1.464, 2.517, 22.133], [6.892, 9.587, 20.108], [2.926, 7.748, 19.611], [9.814, 6.312, 15.687], [5.745, 4.117, 18.398], [6.716, 9.514, 22.15], [1.704, 0.095, 17.637], [1.64, 9.414, 20.02], [5.343, 2.512, 23.627], [5.297, 4.261, 21.668], [1.463, 6.018, 22.136], [2.579, 7.769, 21.852], [6.021, 2.276, 16.181], [7.828, 7.764, 21.863], [9.303, 7.764, 23.246], [1.052, 4.252, 19.095], [3.995, 9.408, 18.954], [5.299, 7.757, 21.667], [8.158, 2.511, 23.68], [9.305, 0.765, 23.245], [5.344, 6.01, 23.627], [8.372, 7.534, 16.428], [0.048, 4.267, 21.655], [2.747, 0.579, 19.206], [5.334, 10.221, 16.551], [9.662, 7.366, 18.508], [0.1, 2.518, 23.612], [2.765, 6.109, 16.856], [4.136, 1.929, 18.696], [4.046, 4.266, 23.248], [5.342, 9.514, 23.617], [0.308, 9.066, 18.227], [1.793, 7.657, 17.961], [2.581, 0.766, 21.85], [7.235, 2.54, 20.046], [4.046, 7.765, 23.248], [1.691, 5.973, 20.045], [4.242, 6.816, 18.432], [7.916, 0.675, 19.568], [2.577, 4.27, 21.852], [0.099, 6.016, 23.613], [9.497, 4.407, 16.438], [0.052, 0.772, 21.654], [4.048, 0.764, 23.247], [1.084, 9.333, 14.631], [1.696, 2.488, 19.923], [7.83, 0.764, 21.86], [5.27, 8.358, 17.427], [2.901, 2.517, 23.663], [2.9, 6.019, 23.668], [3.191, 2.012, 15.754], [9.674, 0.376, 15.042], [-0.016, 2.597, 15.733], [2.952, 3.3, 12.039], [10.102, 7.24, 10.59], [8.245, 4.034, 15.03], [1.777, 3.612, 14.847], [9.192, 0.659, 12.344], [3.094, 10.135, 15.337], [1.496, 4.808, 11.701], [4.385, 9.156, 13.519], [0.542, 7.339, 14.232], [6.731, 7.178, 13.087], [8.665, 4.676, 13.198], [2.115, 6.104, 14.903], [4.914, 6.864, 14.27], [0.238, 4.198, 13.184], [4.301, 3.737, 19.834], [4.076, 4.827, 15.897], [6.361, 7.428, 15.905]]}, "notes_on_the_results": {"known_limit": "Where our DFT code holds a lanthanide's 4f shell in the core, it uses pslibrary's PAW files with an added f projector. That projector was set by agreement with VASP, so a repeat in VASP isn't wholly independent. "}, "run_times": ["melt and quench of 2 cells with the learned potential PET-MAD, 64 runs (164 atoms): 2,757 to 4,960 s each on 4 vCPUs (AMD EPYC, Intel Xeon).", "r²SCAN relaxation in our DFT code, 127 runs (164 atoms): 118 to 1,465 s each on 16 vCPUs (AMD EPYC, Intel Xeon).", "HSE06 single point in our DFT code, 4 runs (164 atoms): 840 to 1,235 s each on 16 vCPUs (Intel Xeon)."]}